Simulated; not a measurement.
{"layers_of": "CHC", "formula": "C2H", "series": "Only the coverage changes.", "face": "NbSi₂(10-12)", "about": "Part of a network of reactions for the thermal atomic layer deposition of NbSi2 on itself. The slab was cut from the crystal at rev-vdW-DF2's lattice (a = 4.810, c = 6.607 Å), and is 7.6 Å thick, with its lowest 52% of atoms held and Si outermost. In rev-vdW-DF2 it had the lowest surface energy, by only 1 to 3%, of 24 endings of 6 low-index faces that aren't polar, each in its smallest cell, at chemical potentials midway between those of the film's equilibria with its two neighbouring solids. In rev-vdW-DF2's tests of this slab with Cl, CO and an adatom, a finer k-mesh than the energies' moved an energy of adsorption by up to 0.006 eV (0.5%), a wider cell (where the site was the same) by 0.01 eV (1.0%), and more held layers by 0.03 eV (2.5%), where the percentages are of those energies' mean size.", "method": "Plane-wave PAW DFT in our DFT code. rev-vdW-DF2 made the structures and vibrations, from starts that learned potentials proposed, and r²SCAN+rVV10, optB88-vdW and RPBE are single points on those structures. optB88-vdW is close kin to rev-vdW-DF2, so their agreement shows little. RPBE has no dispersion, so it binds large fragments too weakly, to the slab and to each other. A star marks what is adsorbed. Energies are electronic, with no zero-point energy unless they say so. PET-MAD ran with D3 dispersion. The slab is Nb27Si60, with its lowest 45 atoms held, in a cell of 1.53 nm² by 25 Å, with a dipole correction. Its k-mesh is 2×2 shifted for structures and 3×3 shifted for energies, which are extrapolated from a Gaussian smearing of 0.2 eV. Each energy had a search for lower electronic states. rev-vdW-DF2's also tested for a magnet, and the other methods have spin only where it found one. Each layer is the lowest that was found with every copy whole and touching the slab, and with no atom of the slab over about 1.8 Å from its site. It has to repeat with the cell, so an order that doesn't fit is missed. Copies may not come within bonding distance, of about 1.25 single bonds, except by metal, Si or B atoms, or as bare P. Nothing here tests a layer against breaking up, or against a compound of the film.", "known_errors": ["Against 9 binding energies of H, O and small molecules on Ru, Rh and Ir, derived from measurements, the mean absolute error was 0.33 eV (29% of the mean size) in rev-vdW-DF2, 0.49 (43%) in r²SCAN+rVV10, 0.33 (29%) in optB88-vdW and 0.29 (25%) in RPBE. In rev-vdW-DF2, all of them were too strong. RPBE's error is mostly that of NH₃ and two alkanes, which it binds too weakly or not at all. In rev-vdW-DF2, 7 differences between them of over 0.2 eV (0.61 on average) were 25% off, and 100% had the right sign. So rev-vdW-DF2 missed our pass mark (0.2 eV and 25%, with differences under 50% off and 85% right in sign). Trends between faces are barely tested. No measured case had a halogen, a precursor or a large ligand, or was on Mo or a compound.", "Against the 7 densest layers seen in vacuum on Ru and Rh, the mean absolute error was 0.10 of a layer (17% of the mean size) in rev-vdW-DF2, 0.14 (23%) in r²SCAN+rVV10, 0.10 (17%) in optB88-vdW and 0.08 (14%) in RPBE. Ours end where one more molecule binds by under 30 kT, partly at assumed temperatures, and Cl's and Br's were 56% and 31% too dense in rev-vdW-DF2, though slow sticking may limit the measured ones. Against 2 measured falls of binding with coverage on Ru, the mean absolute error was 0.18 eV (41% of the mean size) in rev-vdW-DF2, 0.15 (34%) in r²SCAN+rVV10, 0.18 (40%) in optB88-vdW and 0.07 (16%) in RPBE. So rev-vdW-DF2 met our pass mark (20% in the layers, and 0.2 eV and 50% in the falls). No measured case was of a large ligand, or on Mo or a compound.", "For 42 random fragments and faces, a search twice as long from another seed differed by 0.010 eV a copy on average over 216 counts (4% of their mean change with coverage), and 0.24 at worst, where no atom of the slab had moved by over 0.8 Å. Where one had, it was 0.037 eV a copy on average over 69 counts (11% of their mean change with coverage), and 0.23 at worst.", "In 54 random cases with no spin in the narrower cells, VASP's r²SCAN+rVV10 gave the changes in a copy's mean energy with coverage within 0.011 eV of this program's on average (2.4% of their mean size), and 0.05 eV at worst."], "search": "At each count the learned potential PET-MAD began 64 to 144 relaxations, of ordered and random arrangements and of changes to the lowest. Another learned potential also ranked the lowest, with short anneals. DFT relaxed up to 7 of each count, and a lower one may exist.", "reaction": "2 CH4(g) → CHC* + 3.5 H2(g)", "how_to_read": "A further copy's energy is the mean for those added since the row before. Structures have z from the clean slab's highest atom. Distances between copies leave out H. Only the last listed copy vibrates, with everything else still, and it needn't be a typical one.", "clean_face_in_rev-vdW-DF2": {"sides_Å": [[14.34, 0.0], [-4.66, 10.7]], "repeats_of_its_smallest_cell": 3, "work_function_eV": 4.98, "highest_atoms_Å": "Si 5.95 6.00 -2.35; Si 2.73 2.43 -2.35; Si 9.18 9.56 -2.35; Si 8.94 4.89 -1.90; Si 5.71 1.33 -1.90; Si -2.18 8.46 -1.90; Si 10.46 1.90 -1.39; Si 2.58 9.04 -1.39; Si -0.65 5.47 -1.39; Nb 6.76 8.52 -1.57; Nb 3.54 4.95 -1.57; Nb 0.31 1.38 -1.57; Nb 6.58 3.77 -1.20; Nb 3.36 0.20 -1.20; Nb 9.81 7.34 -1.20; Nb 7.97 0.89 -0.74; Nb 0.08 8.02 -0.74; Nb 11.19 4.45 -0.74; Si 12.27 0.23 -0.66; Si 4.38 7.36 -0.66; Si 1.15 3.80 -0.66; Si 7.43 6.20 -0.40; Si 4.20 2.64 -0.40; Si -3.68 9.77 -0.40; Si 4.93 9.74 -0.03; Si 1.70 6.17 -0.03; Si 12.81 2.60 -0.03; Si 8.92 3.30 0.00; Si 1.03 10.43 0.00; Si -2.19 6.86 0.00"}, "layers": [{"copies": 1, "per_nm²": 0.7, "each_further_copy_eV": {"rev-vdW-DF2": 2.11, "r²SCAN+rVV10": 2.38, "optB88-vdW": 2.09, "RPBE": 2.78, "range": "0.69 eV, 29% of their mean size (0.29 eV without RPBE)", "signs": "agree"}, "in_rev-vdW-DF2": {"copies_by_their_bonds": {"C to 1 Nb and 1 Si; C to 1 Nb and 2 Si": 1}, "bonds_to_the_slab_Å": {"C–Nb": "2.33 to 2.47", "C–Si": "1.87 to 1.89"}, "mean_bader_charge_e": -2.32, "work_function_eV": 4.89, "largest_move_of_a_slab_atom_Å": 0.45, "the_last_copy's_wavenumbers_cm-1": "303 420 470 580 642 760 1150 1219 2998", "structure_Å": "C 2.29 4.63 0.35; C 3.52 4.03 0.70; H 4.19 4.52 1.42"}}, {"copies": 4, "per_nm²": 2.6, "each_further_copy_eV": {"rev-vdW-DF2": 2.31, "r²SCAN+rVV10": 2.61, "optB88-vdW": 2.31, "RPBE": 3.0, "range": "0.69 eV, 27% of their mean size (0.30 eV without RPBE)", "signs": "agree"}, "mean_of_all_copies_eV": {"rev-vdW-DF2": 2.26, "r²SCAN+rVV10": 2.55, "optB88-vdW": 2.26, "RPBE": 2.94}, "in_rev-vdW-DF2": {"copies_by_their_bonds": {"C to 1 Nb and 1 Si; C to 1 Nb and 2 Si": 3, "C to 1 Nb and 1 Si; C to 2 Nb and 1 Si": 1}, "bonds_to_the_slab_Å": {"C–Nb": "2.05 to 2.46", "C–Si": "1.85 to 2.25"}, "to_the_nearest_other_copy_Å": "3.28 to 4.61", "mean_bader_charge_e": -2.17, "work_function_eV": 4.57, "largest_move_of_a_slab_atom_Å": 0.37, "the_last_copy_is_bonded": "C to 1 Nb and 1 Si; C to 1 Nb and 2 Si", "the_last_copy's_wavenumbers_cm-1": "301 435 457 583 647 745 1150 1210 3003", "structure_Å": "C 2.25 4.57 0.36; C 3.51 4.00 0.70; H 4.17 4.51 1.41; C 6.33 2.37 0.44; C 6.43 1.12 1.06; H 6.58 0.97 2.13; C 5.46 8.16 0.36; C 6.70 7.57 0.70; H 7.37 8.06 1.42; C -0.99 1.01 0.36; C 0.26 0.42 0.69; H 0.93 0.92 1.42"}}, {"copies": 5, "per_nm²": 3.3, "each_further_copy_eV": {"rev-vdW-DF2": 2.56, "r²SCAN+rVV10": 2.98, "optB88-vdW": 2.53, "RPBE": 3.35, "range": "0.82 eV, 29% of their mean size (0.45 eV without RPBE)", "signs": "agree"}, "mean_of_all_copies_eV": {"rev-vdW-DF2": 2.32, "r²SCAN+rVV10": 2.64, "optB88-vdW": 2.31, "RPBE": 3.02}, "in_rev-vdW-DF2": {"copies_by_their_bonds": {"C to 1 Nb and 1 Si; C to 1 Nb and 2 Si": 3, "C to 1 Nb and 1 Si; C to 2 Nb and 1 Si": 2}, "bonds_to_the_slab_Å": {"C–Nb": "2.05 to 2.46", "C–Si": "1.84 to 2.24"}, "to_the_nearest_other_copy_Å": "2.83 to 4.54", "mean_bader_charge_e": -2.15, "work_function_eV": 4.57, "largest_move_of_a_slab_atom_Å": 0.54, "the_last_copy_is_bonded": "C to 1 Nb and 1 Si; C to 1 Nb and 2 Si", "the_last_copy's_wavenumbers_cm-1": "310 457 473 577 671 742 1197 1275 2964", "structure_Å": "C -0.53 9.61 0.55; C -1.79 10.10 0.94; H -1.88 10.88 1.71; C 2.24 4.58 0.35; C 3.49 3.99 0.69; H 4.15 4.49 1.42; C 5.47 8.15 0.36; C 6.73 7.58 0.70; H 7.40 8.09 1.41; C 9.55 5.94 0.44; C 9.64 4.68 1.05; H 9.81 4.54 2.13; C -1.00 1.02 0.35; C 0.27 0.50 0.71; H 0.89 1.12 1.37"}}, {"copies": 6, "per_nm²": 3.9, "each_further_copy_eV": {"rev-vdW-DF2": 2.88, "r²SCAN+rVV10": 3.18, "optB88-vdW": 2.86, "RPBE": 3.68, "range": "0.82 eV, 26% of their mean size (0.32 eV without RPBE)", "signs": "agree"}, "mean_of_all_copies_eV": {"rev-vdW-DF2": 2.41, "r²SCAN+rVV10": 2.73, "optB88-vdW": 2.4, "RPBE": 3.13}, "in_rev-vdW-DF2": {"copies_by_their_bonds": {"C to 1 Nb and 1 Si; C to 1 Nb and 2 Si": 3, "C to 1 Nb and 1 Si; C to 2 Nb and 1 Si": 2, "C to 2 Nb and 1 Si (×2)": 1}, "bonds_to_the_slab_Å": {"C–Nb": "2.15 to 2.51", "C–Si": "1.74 to 2.42"}, "to_the_nearest_other_copy_Å": "2.83 to 3.34", "mean_bader_charge_e": -2.16, "work_function_eV": 4.55, "largest_move_of_a_slab_atom_Å": 0.56, "the_last_copy_is_bonded": "C to 1 Nb and 1 Si; C to 1 Nb and 2 Si", "the_last_copy's_wavenumbers_cm-1": "307 451 476 576 678 737 1187 1273 2964", "structure_Å": "C 7.36 2.46 0.59; C 6.10 2.96 0.96; H 6.02 3.75 1.73; C -3.74 6.04 0.59; C -5.00 6.56 0.95; H -5.10 7.36 1.70; C -0.24 9.91 0.72; C -1.50 9.43 0.81; H -2.00 9.18 1.76; C 5.46 8.14 0.33; C 6.73 7.65 0.70; H 7.34 8.28 1.36; C -0.97 0.99 0.34; C 0.30 0.44 0.69; H 0.95 0.97 1.40; C 2.23 4.60 0.35; C 3.50 4.12 0.71; H 4.11 4.75 1.39"}}, {"copies": 10, "per_nm²": 6.5, "mean_of_all_copies_eV": {"rev-vdW-DF2": 2.87, "r²SCAN+rVV10": 3.17, "optB88-vdW": 2.83, "RPBE": 3.61}, "in_rev-vdW-DF2": {"copies_by_their_bonds": {"C to 1 Nb and 1 Si; C to 1 Nb and 2 Si": 6, "C to 1 Nb; C to 1 Nb and 2 Si": 1, "C to 1 Nb and 1 Si (×2)": 1, "C to 1 Nb and 1 Si; C to 2 Nb and 1 Si": 1, "C to 2 Si; C to 3 Si": 1}, "bonds_to_the_slab_Å": {"C–Nb": "2.16 to 2.54", "C–Si": "1.79 to 2.15"}, "to_the_nearest_other_copy_Å": "2.79 to 3.12", "mean_bader_charge_e": -2.26, "work_function_eV": 4.29, "largest_move_of_a_slab_atom_Å": 1.06, "the_last_copy_is_bonded": "C to 2 Si; C to 3 Si", "the_last_copy's_wavenumbers_cm-1": "323 390 439 612 729 764 1111 1183 2974", "structure_Å": "C 5.54 8.12 0.36; C 6.81 7.68 0.81; H 7.39 8.39 1.42; C 4.38 1.03 0.81; C 3.12 0.46 0.98; H 2.45 0.65 1.82; C -1.07 1.08 0.27; C 0.15 0.50 0.65; H 0.75 1.02 1.40; C 8.26 1.31 1.38; C 8.73 0.05 1.45; H 8.26 -0.73 2.08; C 10.21 3.06 0.42; C 11.31 3.28 1.24; H 11.18 3.76 2.22; C 10.72 6.23 0.59; C 9.52 6.73 1.11; H 9.52 7.63 1.75; C 3.08 3.77 0.51; C 3.06 5.10 0.97; H 3.81 5.49 1.67; C 7.30 4.40 0.99; C 5.91 4.18 1.06; H 5.34 5.12 1.14; C 1.76 9.04 0.24; C 1.58 7.87 1.01; H 1.22 7.94 2.05; C 0.37 5.08 -0.02; C 0.06 3.99 0.86; H 0.54 3.95 1.85"}}, {"copies": 12, "per_nm²": 7.8, "mean_of_all_copies_eV": {"rev-vdW-DF2": 2.99, "r²SCAN+rVV10": 3.31, "optB88-vdW": 2.96, "RPBE": 3.73}, "in_rev-vdW-DF2": {"copies_by_their_bonds": {"C to 1 Nb and 1 Si; C to 1 Nb and 2 Si": 6, "C to 1 Nb and 1 Si (×2)": 2, "C to 1 Nb and 1 Si; C to 2 Nb and 1 Si": 1, "C to 2 Si; C to 3 Si": 1, "C to 1 Si": 1, "C to 1 Nb and 1 Si; C to 2 Nb and 2 Si": 1}, "bonds_to_the_slab_Å": {"C–Nb": "1.99 to 2.55", "C–Si": "1.81 to 2.25"}, "to_the_nearest_other_copy_Å": "2.75 to 3.10", "mean_bader_charge_e": -2.05, "work_function_eV": 4.04, "largest_move_of_a_slab_atom_Å": 1.14, "the_last_copy_is_bonded": "C to 1 Nb and 1 Si; C to 1 Nb and 2 Si", "the_last_copy's_wavenumbers_cm-1": "287 357 442 611 668 778 1105 1292 3013", "structure_Å": "C 10.17 5.72 0.44; C 9.05 6.21 0.99; H 8.99 6.76 1.93; C 8.16 1.23 1.35; C 8.74 0.02 1.44; H 8.30 -0.80 2.02; C 0.36 5.35 0.03; C 0.01 4.23 0.89; H 0.53 4.14 1.85; C -0.96 1.35 0.35; C 0.33 1.12 0.86; H 0.80 1.88 1.50; C -2.06 7.13 1.86; C -1.84 7.24 3.05; H -1.66 7.35 4.11; C 5.73 3.06 0.64; C 6.71 3.80 1.23; H 6.63 4.52 2.05; C 8.88 9.28 -0.61; C 9.83 8.99 0.44; H 9.45 8.66 1.41; C 5.47 8.20 0.33; C 6.66 7.57 0.71; H 7.32 8.11 1.40; C 2.92 3.76 0.41; C 3.18 5.04 0.93; H 4.05 5.26 1.57; C -0.61 11.38 0.99; C -1.60 10.38 1.19; H -1.26 9.41 1.55; C 2.04 8.06 0.29; C 1.26 8.91 1.12; H 0.90 8.57 2.11; C 10.18 2.96 0.43; C 11.23 3.31 1.27; H 11.03 3.85 2.20"}}, {"copies": 14, "per_nm²": 9.1, "mean_of_all_copies_eV": {"rev-vdW-DF2": 3.07, "r²SCAN+rVV10": 3.4, "optB88-vdW": 3.02, "RPBE": 3.79}, "in_rev-vdW-DF2": {"copies_by_their_bonds": {"C to 1 Nb and 1 Si; C to 1 Nb and 2 Si": 5, "C to 1 Nb and 1 Si; C to 2 Nb and 1 Si": 2, "C to 1 Nb and 1 Si; C to 2 Nb and 2 Si": 2, "C to 1 Si": 2, "C to 1 Nb and 3 Si; C to 2 Si": 1, "C to 1 Nb and 2 Si; C to 1 Si": 1, "C to 1 Nb and 1 Si; C to 1 Si": 1}, "bonds_to_the_slab_Å": {"C–Nb": "2.07 to 2.58", "C–Si": "1.81 to 2.33"}, "to_the_nearest_other_copy_Å": "2.71 to 3.08", "mean_bader_charge_e": -1.98, "work_function_eV": 3.83, "largest_move_of_a_slab_atom_Å": 1.36, "the_last_copy_is_bonded": "C to 1 Nb and 1 Si; C to 2 Nb and 1 Si", "the_last_copy's_wavenumbers_cm-1": "328 364 414 543 628 780 1115 1253 2959", "structure_Å": "C 2.28 3.96 0.40; C 2.62 5.21 0.94; H 3.44 5.34 1.67; C 7.71 2.65 0.54; C 7.13 1.55 1.20; H 7.48 1.22 2.19; C 9.18 4.97 -0.27; C 8.64 6.02 0.52; H 9.11 6.22 1.49; C 5.33 8.45 0.36; C 6.49 7.90 0.89; H 7.12 8.45 1.61; C 9.26 4.22 2.74; C 9.22 4.64 3.89; H 9.17 5.02 4.89; C -0.74 11.71 0.94; C -1.65 10.63 1.18; H -1.23 9.74 1.65; C -1.12 1.24 0.46; C 0.22 1.17 0.85; H 0.62 1.93 1.53; C 8.89 9.13 -0.56; C 9.84 8.94 0.49; H 9.48 8.58 1.46; C 2.01 8.45 0.19; C 1.24 9.34 0.99; H 0.92 8.99 1.98; C 4.30 10.01 2.57; C 4.07 9.87 3.75; H 3.87 9.75 4.80; C 10.32 0.91 0.33; C 10.49 1.89 1.48; H 10.30 1.46 2.48; C -2.08 4.55 1.08; C -1.48 4.02 2.15; H -1.08 4.39 3.09; C -0.85 7.49 1.18; C -1.81 7.20 2.03; H -2.02 7.08 3.09; C 4.97 3.95 0.06; C 5.91 4.65 0.84; H 6.25 4.26 1.81"}}, {"copies": 15, "per_nm²": 9.8, "mean_of_all_copies_eV": {"rev-vdW-DF2": 3.2, "r²SCAN+rVV10": 3.54, "optB88-vdW": 3.15, "RPBE": 3.91}, "in_rev-vdW-DF2": {"copies_by_their_bonds": {"C to 1 Nb and 1 Si; C to 2 Nb and 1 Si": 3, "C to 1 Nb and 1 Si; C to 1 Nb and 2 Si": 3, "C to 1 Si": 3, "C to 1 Nb and 1 Si; C to 2 Nb and 2 Si": 2, "C to 1 Nb and 1 Si; C to 3 Nb and 2 Si": 1, "C to 1 Nb and 2 Si; C to 2 Si": 1, "C to 1 Nb and 1 Si": 1, "C to 1 Nb and 2 Si; C to 1 Si": 1}, "bonds_to_the_slab_Å": {"C–Nb": "2.04 to 2.77", "C–Si": "1.78 to 2.14"}, "to_the_nearest_other_copy_Å": "2.54 to 3.12", "mean_bader_charge_e": -1.86, "work_function_eV": 3.58, "largest_move_of_a_slab_atom_Å": 1.52, "the_last_copy_is_bonded": "C to 1 Nb and 1 Si; C to 1 Nb and 2 Si", "the_last_copy's_wavenumbers_cm-1": "346 438 465 598 735 785 1140 1288 3017", "structure_Å": "C 5.78 1.34 -0.15; C 6.48 0.50 0.89; H 6.75 1.04 1.80; C -0.53 5.76 0.02; C 0.01 4.44 0.61; H 0.35 4.47 1.66; C 4.96 4.39 0.24; C 6.18 4.87 0.77; H 6.55 4.51 1.75; C 9.98 0.89 0.48; C 9.20 1.82 1.19; H 8.80 1.56 2.18; C -0.68 9.36 0.75; C -1.73 10.11 1.27; H -1.55 10.72 2.17; C -2.41 7.10 2.12; C -2.67 7.28 3.30; H -2.88 7.45 4.34; C 5.22 2.56 2.65; C 5.40 2.58 3.85; H 5.57 2.59 4.91; C 8.74 9.16 -0.56; C 9.72 8.88 0.46; H 9.41 8.46 1.42; C 2.50 2.44 -0.60; C 3.12 1.95 0.59; H 2.50 1.86 1.48; C 9.23 5.99 0.30; C 9.31 4.86 1.09; H 9.61 4.90 2.14; C -0.96 1.33 0.42; C 0.30 1.03 0.96; H 0.75 1.83 1.56; C 11.63 3.87 1.44; C 11.90 3.52 2.59; H 12.14 3.22 3.59; C 4.20 9.77 2.56; C 3.82 9.66 3.72; H 3.50 9.56 4.74; C 1.51 7.85 1.43; C 2.23 6.80 1.88; H 2.80 6.70 2.80; C 5.49 8.27 0.32; C 6.75 7.78 0.70; H 7.37 8.34 1.40"}}, {"copies": 18, "per_nm²": 11.7, "mean_of_all_copies_eV": {"rev-vdW-DF2": 3.42, "r²SCAN+rVV10": 3.76, "optB88-vdW": 3.33, "RPBE": 4.08}, "in_rev-vdW-DF2": {"copies_by_their_bonds": {"C to 1 Si": 8, "C to 1 Nb and 1 Si; C to 2 Nb and 2 Si": 3, "C to 1 Nb and 1 Si; C to 2 Nb and 1 Si": 2, "C to 2 Nb and 2 Si; C to 2 Si": 1, "C to 1 Nb and 3 Si; C to 2 Si": 1, "C to 1 Nb and 1 Si; C to 3 Nb and 2 Si": 1, "C to 1 Nb and 2 Si; C to 2 Si": 1, "C to 1 Nb and 1 Si; C to 1 Nb and 2 Si": 1}, "bonds_to_the_slab_Å": {"C–Nb": "2.11 to 2.81", "C–Si": "1.82 to 2.11"}, "to_the_nearest_other_copy_Å": "2.71 to 2.98", "mean_bader_charge_e": -1.74, "work_function_eV": 3.7, "largest_move_of_a_slab_atom_Å": 1.34, "the_last_copy_is_bonded": "C to 1 Nb and 1 Si; C to 1 Nb and 2 Si", "the_last_copy's_wavenumbers_cm-1": "331 436 490 618 811 834 1195 1306 2965", "structure_Å": "C 10.13 1.90 0.02; C 10.98 0.81 0.60; H 11.36 0.96 1.63; C 12.32 5.90 2.56; C 12.12 5.64 3.73; H 11.94 5.41 4.77; C -3.34 10.02 2.43; C -2.86 10.32 3.51; H -2.40 10.58 4.44; C 0.00 5.80 0.22; C 0.22 4.33 0.59; H 0.54 4.18 1.63; C 8.84 2.26 2.68; C 8.83 1.76 3.80; H 8.82 1.30 4.76; C 2.30 2.04 -0.53; C 3.10 1.67 0.62; H 2.58 1.31 1.51; C 5.29 9.18 2.12; C 5.40 8.65 3.22; H 5.51 8.16 4.16; C 2.35 5.43 2.14; C 2.63 5.07 3.27; H 2.89 4.74 4.26; C 7.97 7.97 0.24; C 9.13 8.15 1.00; H 9.37 7.50 1.86; C 8.83 5.31 -0.28; C 9.54 4.61 0.84; H 9.72 5.16 1.76; C -2.72 8.93 -0.29; C -1.84 8.07 0.54; H -1.63 8.49 1.54; C 5.01 2.67 2.67; C 5.22 2.63 3.87; H 5.43 2.60 4.92; C 7.73 6.16 2.53; C 7.87 6.10 3.74; H 8.01 6.05 4.80; C 5.93 1.77 -0.20; C 6.37 0.83 0.87; H 6.63 1.24 1.85; C 2.07 8.80 0.03; C 2.96 7.76 0.60; H 3.27 7.89 1.65; C 0.57 9.24 2.53; C 0.44 8.63 3.58; H 0.31 8.08 4.49; C 4.81 4.48 0.22; C 5.97 4.93 0.88; H 6.23 4.46 1.85; C -0.50 0.30 0.28; C -0.32 1.62 0.74; H 0.50 1.82 1.44"}}, {"copies": 19, "per_nm²": 12.4, "mean_of_all_copies_eV": {"rev-vdW-DF2": 3.45, "r²SCAN+rVV10": 3.79, "optB88-vdW": 3.38, "RPBE": 4.13}, "in_rev-vdW-DF2": {"copies_by_their_bonds": {"C to 1 Si": 8, "C to 1 Nb and 1 Si; C to 2 Nb and 1 Si": 2, "C to 1 Nb and 2 Si; C to 2 Nb": 1, "C to 1 Nb and 1 Si; C to 3 Nb and 2 Si": 1, "C to 1 Nb and 1 Si; C to 2 Nb and 2 Si": 1, "C to 1 Nb and 3 Si; C to 2 Si": 1, "C to 1 Nb and 1 Si; C to 1 Nb and 2 Si": 1, "C to 1 Nb and 2 Si; C to 2 Si": 1, "C to 1 Nb and 2 Si; C to 2 Nb and 2 Si": 1, "C to 2 Nb and 1 Si; C to 2 Nb and 3 Si": 1, "C to 1 Nb and 1 Si": 1}, "bonds_to_the_slab_Å": {"C–Nb": "2.18 to 2.78", "C–Si": "1.80 to 2.28"}, "to_the_nearest_other_copy_Å": "2.55 to 3.05", "mean_bader_charge_e": -1.66, "work_function_eV": 3.44, "largest_move_of_a_slab_atom_Å": 1.39, "the_last_copy_is_bonded": "C to 1 Nb and 1 Si", "the_last_copy's_wavenumbers_cm-1": "118 156 275 314 454 569 629 1892 3348", "structure_Å": "C -3.68 10.33 2.55; C -3.36 10.79 3.63; H -3.06 11.18 4.59; C 8.00 7.94 0.24; C 9.19 8.19 0.95; H 9.45 7.59 1.84; C -2.67 9.56 -0.13; C -1.36 9.36 0.45; H -1.23 9.62 1.52; C 2.13 5.70 2.02; C 2.36 5.29 3.14; H 2.57 4.92 4.12; C -2.37 7.00 2.17; C -2.51 7.28 3.35; H -2.64 7.55 4.38; C 5.57 9.13 2.07; C 5.89 8.84 3.21; H 6.19 8.55 4.20; C 8.48 2.31 2.60; C 8.37 1.77 3.69; H 8.26 1.26 4.63; C 8.74 5.36 -0.33; C 9.29 4.70 0.84; H 9.64 5.28 1.70; C 4.36 2.51 2.23; C 4.27 2.24 3.41; H 4.21 1.98 4.45; C 5.72 1.51 -0.28; C 6.28 0.69 0.78; H 6.35 1.15 1.77; C 1.48 9.19 2.72; C 1.33 8.90 3.89; H 1.22 8.62 4.92; C 3.28 9.13 0.19; C 3.50 7.66 0.57; H 3.83 7.54 1.62; C 7.79 6.25 2.71; C 7.99 6.11 3.90; H 8.17 5.99 4.95; C 4.93 4.71 0.15; C 6.05 5.05 0.92; H 6.19 4.51 1.88; C -0.78 0.35 0.32; C -0.61 1.65 0.80; H 0.13 1.81 1.61; C -0.41 5.90 0.10; C 0.01 4.53 0.59; H 0.30 4.47 1.65; C 9.90 2.02 -0.02; C 10.50 0.78 0.56; H 10.71 0.84 1.64; C 3.17 2.52 -0.62; C 1.93 1.98 -0.05; H 1.92 1.88 1.04; C 11.63 3.91 1.43; C 11.73 3.67 2.64; H 11.84 3.47 3.69"}}], "denser_layers": "With 20 copies PET-MAD's relaxations left no such layer: two copies came within bonding distance (32 starts). DFT didn't try that count. So the last row is where the search ended, and a real layer may saturate before or after it.", "unevenness": "In rev-vdW-DF2 these counts lie above patches of a thinner and a denser layer: 15 (0.55 eV a cell), 18 (0.51 eV a cell). Either the copies gather into islands, or the denser layer rebuilds the face, or the cell or the search missed a lower arrangement.", "lower_structures": ["In rev-vdW-DF2, with 18 in the cell, a start in which one of the slab's atoms left its site ended 0.57 eV a cell lower, so that layer is at best metastable.", "In rev-vdW-DF2, with 19 in the cell, a start in which one of the slab's atoms left its site ended 1.38 eV a cell lower, so that layer is at best metastable."], "whether_the_methods_agree_on_further_copies": {"margin_eV": 0.05, "on_each_member's_sign": {"agree": 4, "disagree": 0}, "on_each_pair's_order": {"agree": 6, "disagree": 0}}, "doubts": ["Some of these results are doubtful; see the notes after them."], "notes_on_the_results": {"doubts": ["With 10, 12, 14, 15, 18, 19 in the cell, atoms of the slab move by up to 1.5 Å, which the listed structures don't show. So those energies include a lifting of atoms or a rebuilding of the face, which wasn't searched for itself. They can lie several eV a cell above the lowest, so no further copy's energy is listed between such a row and the next."]}, "run_times": ["a search for a fragment's layers with the learned potential PET-MAD (153 atoms): 7,603 s on 16 vCPUs (AMD EPYC).", "anneals by molecular dynamics, and relaxations with a learned potential, and not DFT, 10 runs (90 to 144 atoms): 41 to 124 s each on one shared H100.", "relaxations with a learned potential, and not DFT, 10 runs (90 to 144 atoms): 1 to 3 s each on one shared H100.", "rev-vdW-DF2 relaxation of a slab in our DFT code, 41 runs (87 to 144 atoms): 33 to 585 s each on 16 vCPUs (AMD EPYC, Intel Xeon).", "rev-vdW-DF2 single point on a slab in our DFT code, with a search for lower electronic states, 12 runs (87 to 144 atoms): 16 to 472 s each on 16 vCPUs (AMD EPYC, Intel Xeon).", "r²SCAN+rVV10 single point on a slab in our DFT code, with a search for lower electronic states, 11 runs (87 to 144 atoms): 89 to 230 s each on 16 vCPUs (AMD EPYC).", "optB88-vdW single point on a slab in our DFT code, with a search for lower electronic states, 11 runs (87 to 144 atoms): 48 to 92 s each on 16 vCPUs (AMD EPYC).", "RPBE single point on a slab in our DFT code, with a search for lower electronic states, 11 runs (87 to 144 atoms): 24 to 72 s each on 16 vCPUs (AMD EPYC).", "rev-vdW-DF2 force constants of an adsorbate by finite differences in our DFT code, 10 runs (90 to 144 atoms): 312 to 437 s each on 16 vCPUs (AMD EPYC)."]}